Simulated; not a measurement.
{"film": "amorphous ZrSiO₄", "guest": "Ca", "charge": "+2", "method": "Plane-wave PAW DFT in our DFT code, at Γ, in fixed periodic cells with one added atom of the guest. Many starts were proposed by a learned potential, and r²SCAN found every structure here, with a cutoff of 330 eV, coarse grids and a held total spin. Energies are single points at those structures, with a free spin and the program's search for lower electronic states, in r²SCAN, r²SCAN+rVV10 and PBEsol at 570 eV, and in HSE06 and DD-PBE0 at 510 eV. (The cutoffs are smooth, and the program's warnings quote their upper ends, 10% higher.) Another method may prefer another site, spin or path than r²SCAN's. DD-PBE0 is PBE0 with 1/ε∞ of exact exchange, here 0.3. A full shell with a wide gap was tested for a magnetic state only in r²SCAN. There is no spin–orbit coupling, and no thermal or zero-point term. A cell's highest filled and lowest empty Kohn–Sham levels are given where they lie at the guest, shifted for its images, which can put them outside the gap.", "cells": "The film is modelled by 6 periodic cells, with no surface, which were chosen from 8 for a low energy, a wide gap and few dangling bonds. First the learned potential PET-MAD-S 1.6 quenched them from the melt at a median rate of about 70 K/ps, with springs to keep hot anions from pairing. r²SCAN, in an earlier build of our DFT code, then aged each by keeping whichever of over 100 local disturbances lowered it, and r²SCAN+rVV10 relaxed it to zero stress. This record uses 2 of them.", "check_against_measurements": "This film and charge haven't been checked. In the method's main check, which it missed, singly charged ions' barriers in SiO₂ and As₂Se₃ were about a quarter too low. Six looser comparisons were from 56% too low to 31% too high, and four disputed or doubtful measurements were missed by factors of 2 to 9.", "known_errors": "Cells' barriers scatter by a median 21% of their mean. A missed chain leaves a barrier too high, and a missed site too low. Searched twice as hard from another seed, 11 barriers under 2.8 eV moved by a mean of 7% (37% at worst). Higher ones are usually too high: 11 moved by a mean of 12% (39% at worst), mostly downwards. The RPA, at r²SCAN's structures, differed from 113 full shells' barriers by a mean of 4%, and VASP's r²SCAN from 14 barriers by 1%. In cells four times as large, 9 barriers at charge +1 moved by a mean of 1.4%, and 3 other saddles weren't found again. Real films have rarer and deeper traps, and other defects, than a few small cells do.", "film_alone": {"atoms_in_a_cell": {"O": 72, "Si": 18, "Zr": 18}, "density_g_per_cm3": 3.84, "r²SCAN_permittivity_at_Γ_as_a_median_of_three_cells": {"static": 10.43, "optical": 3.29}, "gap_at_Γ_eV": {"r²SCAN": 4.34, "r²SCAN+rVV10": 4.32, "PBEsol": 3.81, "HSE06": 5.51, "DD-PBE0": 6.78}}, "definitions": "A cell's barrier is the highest top on the lowest chain of hops found that takes the guest from its lowest site to a site at least 10 Å away, and counts from the lowest site. The search, in r²SCAN, pulled the guest from the low sites in many directions, ran elastic bands between some of them, converged the saddles that mattered, and relaxed to both sides of each. The other methods were run only at the first site and r²SCAN's one or two highest tops, so they can miss their own highest. It's that atom's own barrier, with no field and no other defect. The charge is the whole cell's, and the barrier has no correction for its images. The film's strain energy is that of its atoms as they stand, with the guest taken away, over the untouched film. Its lasting change compares the last site with the first, each emptied and relaxed. Two of the film's atoms count as bonded up to 0.33 Å over their covalent radii's sum, unless both are Si, Ge, B or P and they share two or more N, O or C neighbours. A bond is listed as broken or made only if their distance also changes by over 0.5 Å, and a metal's contacts with metals, Si or Ge aren't listed.", "this_charge's_mean_energy_over_the_stablest_at_mid-gap_eV": {"r²SCAN": 0.0, "HSE06": 0.0}, "mean_barrier_eV": {"r²SCAN": 2.36, "r²SCAN+rVV10": 2.37, "PBEsol": 2.08, "HSE06": 2.3, "DD-PBE0": 2.31}, "methods_spread_percent_of_r²SCAN's": 12, "methods_agree_on_the_cells'_order": true, "rates": {"about": "log₁₀ of the rate a second of such a move, from each method's mean barrier, with an assumed prefactor of 10¹³ a second, no field, and the film and the charge unchanged. An error of 0.2 eV is 1.5 powers of ten at 400 °C.", "100 °C": {"r²SCAN": -18.9, "r²SCAN+rVV10": -19.0, "PBEsol": -15.1, "HSE06": -18.1, "DD-PBE0": -18.2, "r²SCAN's_slowest_and_fastest_cells": [-22.9, -15.0]}, "400 °C": {"r²SCAN": -4.7, "r²SCAN+rVV10": -4.7, "PBEsol": -2.6, "HSE06": -4.2, "DD-PBE0": -4.3, "r²SCAN's_slowest_and_fastest_cells": [-6.9, -2.5]}}, "by_cell": {"cell 1": {"search": "182 pulls and 8 bands met 48 sites and 9 converged saddles, in 5,247 force calls, of which the last 3,893 gained little or nothing.", "barrier_eV": {"r²SCAN": 2.07, "r²SCAN+rVV10": 2.08, "PBEsol": 1.74, "HSE06": 1.97, "DD-PBE0": 1.97}, "r²SCAN": {"lowest_site": {"film's_bonds_changed": {"broken": {"Zr–O": 1}, "made": {"Zr–O": 4}}, "neighbours_Å": "O 2.29, O 2.34, O 2.47, O 2.51, O 2.52, O 2.53", "guest's_Bader_charge_e": 1.65, "cell's_moment_μB": 0, "film's_strain_energy_eV": 1.62, "atoms_within_3.6_Å_of_the_guest_xyz": "O -1.36 -1.79 -0.46; O -1.38 0.98 1.61; O 1.11 -0.04 2.21; O 2.39 0.23 -0.71; O -1.21 1.38 -1.72; O 0.72 -1.18 -2.12; Si 1.94 -0.11 -2.29; O -0.95 -1.49 2.67; O 1.27 1.32 -2.70; Zr -1.72 -2.74 1.26; Si -0.21 1.89 -2.95; Zr -0.90 -2.48 -2.32; Si 2.19 1.06 2.60"}, "highest_top": {"distance_from_the_lowest_site_Å": 7.3, "film's_bonds_changed_since_then": {"broken": {"Zr–O": 3}, "made": {"Zr–O": 1, "Si–O": 1}}, "neighbours_Å": "O 2.19, O 2.30, O 2.37, O 2.40, O 2.61, O 2.99", "guest's_Bader_charge_e": 1.66, "cell's_moment_μB": 0, "film's_strain_energy_eV": 3.31, "atoms_within_3.6_Å_of_the_guest_xyz": "O -1.66 -1.25 -0.72; O 0.13 -2.05 1.05; O 1.39 1.91 0.26; O -0.72 1.90 -1.28; O -0.64 0.43 2.49; Si -1.13 -2.66 0.13; Si 0.49 2.85 -0.71; O 2.58 -0.38 1.45; Zr 1.30 -0.10 2.86"}, "hops": [{"top_eV": 1.17, "neighbours_at_the_top_Å": "O 2.23, O 2.27, O 2.33, O 2.44, O 2.81, O 2.94", "next_site_eV": 0.0, "neighbours_there_Å": "O 2.26, O 2.42, O 2.49, O 2.49, O 2.74, O 2.74, O 2.80", "guest_moves_Å": 5.2, "film's_largest_move_Å": 0.4, "lesser_sites_passed": 1}, {"top_eV": 1.14, "neighbours_at_the_top_Å": "O 2.25, O 2.27, O 2.35, O 2.42, O 2.46, O 3.02", "next_site_eV": 0.02, "neighbours_there_Å": "O 2.34, O 2.39, O 2.50, O 2.56, O 2.56, O 2.89, O 2.92", "guest_moves_Å": 5.3, "film's_largest_move_Å": 0.6, "lesser_sites_passed": 1}, {"top_eV": 2.07, "neighbours_at_the_top_Å": "O 2.19, O 2.30, O 2.37, O 2.40, O 2.61, O 2.99", "next_site_eV": 0.73, "neighbours_there_Å": "O 2.25, O 2.30, O 2.31, O 2.34, O 2.38", "guest_moves_Å": 5.0, "film's_largest_move_Å": 0.7}, {"top_eV": 1.13, "neighbours_at_the_top_Å": "O 2.29, O 2.41, O 2.45, O 2.54, O 2.73", "next_site_eV": 0.07, "neighbours_there_Å": "O 2.28, O 2.38, O 2.43, O 2.48, O 2.51, O 2.69, O 2.80", "guest_moves_Å": 3.0, "film's_largest_move_Å": 1.3}], "film's_bonds_changed_at_the_end": {"broken": {"Zr–O": 5}, "made": {"Zr–O": 1}}, "lasting_change_in_the_film_eV": 0.0}}, "cell 2": {"search": "188 pulls and 8 bands met 71 sites and 9 converged saddles, in 6,012 force calls, of which the last 3,644 gained little or nothing.", "barrier_eV": {"r²SCAN": 2.65, "r²SCAN+rVV10": 2.66, "PBEsol": 2.42, "HSE06": 2.63, "DD-PBE0": 2.66}, "r²SCAN": {"lowest_site": {"film's_bonds_changed": {"broken": {"Zr–O": 4}, "made": {"Zr–O": 4}}, "neighbours_Å": "O 2.27, O 2.37, O 2.44, O 2.48, O 2.51, O 2.65", "guest's_Bader_charge_e": 1.68, "cell's_moment_μB": 0, "film's_strain_energy_eV": 2.1, "atoms_within_3.6_Å_of_the_guest_xyz": "O -1.97 -1.04 -0.47; O 1.14 -1.09 -1.76; O -0.03 -1.30 2.06; O 1.88 0.39 1.56; O -0.30 2.09 1.36; O -1.39 1.45 -1.74; Zr 0.58 0.35 3.21; Si 2.18 -0.13 -2.57; Zr -2.51 -0.12 -2.34"}, "highest_top": {"distance_from_the_lowest_site_Å": 4.0, "film's_bonds_changed_since_then": {"broken": {"Zr–O": 3}, "made": {"Zr–O": 1}}, "neighbours_Å": "O 2.09, O 2.19, O 2.23, O 2.47, O 2.77, O 2.99", "guest's_Bader_charge_e": 1.62, "cell's_moment_μB": 0, "film's_strain_energy_eV": 2.49, "atoms_within_3.6_Å_of_the_guest_xyz": "O 0.56 -0.15 -2.01; O 1.00 -0.53 1.87; O -2.04 0.65 0.61; O 0.92 -2.27 -0.33; O 1.51 1.95 1.28; Si 1.03 0.99 2.50; Si -0.79 -0.59 -2.76; O -0.61 1.15 2.70; O -1.92 0.47 -2.32; O -1.16 -1.99 -2.02; Si -2.07 0.50 2.21; Si -0.15 -3.05 -1.24; Zr 2.91 -1.82 0.15; O 2.95 -0.76 -1.64"}, "hops": [{"top_eV": 2.65, "neighbours_at_the_top_Å": "O 2.09, O 2.19, O 2.23, O 2.47, O 2.77, O 2.99", "next_site_eV": 0.96, "neighbours_there_Å": "O 2.32, O 2.36, O 2.37, O 2.39, O 2.56", "guest_moves_Å": 6.3, "film's_largest_move_Å": 1.2, "lesser_sites_passed": 1}, {"top_eV": 2.19, "neighbours_at_the_top_Å": "O 2.32, O 2.41, O 2.65, O 2.79, O 2.87, O 2.91", "next_site_eV": 0.52, "neighbours_there_Å": "O 2.34, O 2.40, O 2.48, O 2.52, O 2.54, O 2.88", "guest_moves_Å": 5.1, "film's_largest_move_Å": 0.3}], "film's_bonds_changed_at_the_end": {"broken": {"Zr–O": 2}}, "lasting_change_in_the_film_eV": 0.0}}}, "run_times": ["further relaxations at one charge, in r²SCAN at the searches' cutoff, in our DFT code, 2 runs (109 atoms): 74 to 99 s each on one H100.", "a stretch of the search for hops, in r²SCAN at the searches' cutoff, in our DFT code, 2 runs (109 atoms): 563 to 686 s each on one H100.", "bands that could complete a lower chain, in r²SCAN at the searches' cutoff, in our DFT code (109 atoms): 31 s on one H100.", "single points in r²SCAN, with the search for lower states, in our DFT code, 6 runs (108 to 109 atoms): 143 to 491 s each on 8 vCPUs (AMD EPYC 9755).", "single points in r²SCAN, then r²SCAN+rVV10, then PBEsol, with the search for lower states, in our DFT code, 4 runs (109 atoms): 132 to 175 s each on 8 vCPUs (AMD EPYC 9755).", "single points in HSE06, then DD-PBE0, with the search for lower states, in our DFT code, 4 runs (109 atoms): 16 to 17 s each on one H100.", "relaxations of the film with the guest taken out, in r²SCAN at the searches' cutoff, in our DFT code, 2 runs (108 atoms): 268 to 306 s each on 4 vCPUs (AMD EPYC 9755)."]}